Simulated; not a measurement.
{"formula": "CuNiRhF6", "space_group": "P4_2nm", "property": "electric field gradients and quadrupole couplings", "method": {"name": "r²SCAN+U (U = 2.4 eV on Ni)", "program": "our DFT code", "known_error": "In our tests on 74 crystals, none a known magnet or with a U, 83 quadrupole couplings lay typically 10% from the measured ones, but small ones can be far off, and in four salts with nearly degenerate d orbitals Fe's Mössbauer splittings were mostly 1.6 to 3 times too large."}, "notes": ["The gradients are for atoms at rest. Vzz is the tensor's principal value of largest size. A coupling is the size of eQVzz/h, for the isotope's tabulated quadrupole moment Q (Stone, IAEA, INDC(NDS)-0833, 2021). A site's number counts its element's sites in the structure's order.", "The gradient at Ni is less sure than the known error says. In our repeats of gradients over 0.3 × 10²¹ V/m² that passed our other checks, our DFT code's and VASP's sizes differed by over a quarter at 17 of 48 sites of Ni and 12 of 44 of Ir, against 4% of all others.", "The gradients are those of the magnetic state, whose order, uneven filling of the orbitals or slight distortion can give a site a gradient or an asymmetry that the structure's symmetry forbids. Where it makes a site's atoms differ, the largest is given. An NQR line leaves out the hyperfine field of that order, which would split it.", "The remaining notes are on the crystal's structure and ground state.", "r²SCAN+U can choose the wrong magnetic order, or give one to a crystal that really has none."], "caution": "Some of these results are doubtful; see the notes after them.", "values": {"sites": {"Cu": {"Vzz_1e21_V_per_m2": 6.37, "asymmetry": 0.23, "Vzz_axis": "at right angles to c (towards a neighbouring F)", "isotope": "63Cu", "quadrupole_coupling_size_MHz": 33.9, "highest_NQR_line_MHz": 17.1}, "Ni": {"Vzz_1e21_V_per_m2": -2.64, "asymmetry": 0.05, "isotope": "61Ni", "quadrupole_coupling_size_MHz": 10.4, "highest_NQR_line_MHz": 5.18}, "Rh": {"Vzz_1e21_V_per_m2": -3.91, "asymmetry": 0.25}, "F1": {"Vzz_1e21_V_per_m2": -12.0, "asymmetry": 0.8}, "F2": {"Vzz_1e21_V_per_m2": 13.0, "asymmetry": 0.82}, "F3": {"Vzz_1e21_V_per_m2": -11.3, "asymmetry": 0.95}}}, "structure": {"cell": {"a": 4.704, "c": 9.607}, "sites": [["Cu", "2a", 0, 0, 0], ["Ni", "2a", 0, 0, 0.3334], ["Rh", "2a", 0, 0, 0.667], ["F", "4c", 0.1939, 0.1939, 0.5005], ["F", "4c", 0.197, 0.197, 0.1717], ["F", "4c", 0.2007, 0.2007, 0.8299]], "relaxed_in": "r²SCAN+U (U = 2.4 eV on Ni)", "starting_structure": "a calculated one from the Alexandria database"}, "ground_state": {"method": "r²SCAN+U", "program": "our DFT code", "energy_above_hull_meV_per_atom": 100, "magnetic_order": "ferrimagnetic"}, "notes_on_the_results": {"notes": ["By Löwdin's projections, Cu's d orbitals hold 9.58 electrons, and dxy + dx²−y² − (dxz + dyz)/2 − dz² is +0.21, with z along the axis of Vzz. These counts move charge from anions to cations, so they compare only between sites with like neighbours, and to about 0.03 electron. A positive imbalance makes Vzz more positive, but uneven p orbitals, which aren't counted, often outweigh it.", "Where the asymmetry is near 1, Vzz's sign and axis say little.", "The remaining notes are on the crystal's structure and ground state.", "The electrons with a U may settle in several states, and this is the lowest that a search found in this cell.", "The crystal has moments on Cu, which has no U, and in our tests on such compounds so narrow a gap in r²SCAN+U was typically a seventh of HSE06's."]}, "run_times": {"this_property": ["Our DFT code, r²SCAN+U single point with electric field gradients (18 atoms, 200 k-points, spin-polarised): 2.3 min on 4 vCPUs (AMD EPYC).", "Our DFT code, r²SCAN+U single point (18 atoms, 200 k-points, spin-polarised): 3.4 min on 4 vCPUs (AMD EPYC).", "Together these used 23 vCPU-minutes."]}}